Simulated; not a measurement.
{"formula": "Zn4SeS3", "space_group": "P-43m", "property": "a dopant's or impurity's charge states, levels and formation energy", "of": {"defect": "interstitial Pt"}, "series": ["Guests between the atoms in Zn4SeS3 (P-43m)", "Pt between the atoms in different crystals"], "results": {"r²SCAN": {"method": {"name": "r²SCAN supercell at one k-point, searched from several starting structures in PBEsol, corrected for its size, and set against HSE06's band edges, with the energies of the states that are stable or nearly so from a larger supercell of 96 atoms", "program": "VASP 6.6.1 for the supercells and the alignment of the band edges, and our DFT code for the host's permittivities, gap in HSE06 and competing phases, with our own scripts for the search, the relaxations and the size correction", "known_error": "As it's run here, against 10 measured levels of interstitials (all in Si or Ge), this method was 0.08 eV off on average, or 7% of the gap (18% at worst), where guessing mid-gap is 27% off. Any that it didn't find in the gap (2) count as at its edge. That passed our mark. As it's run here, against 33 measured levels of 4d and 5d metals on a site (21 in Si or Ge), this method was 0.18 eV off on average, or 14% of the gap (35% at worst), and mostly too high, where guessing mid-gap is 26% off. Any that it didn't find in the gap (5) count as at its edge. That passed our mark. The tests of the method as it's run here weren't blind: the calculation, and our rules for which values count, were refined after results on those cases had been seen, though nothing was fitted to them. Formation energies were checked only for 8 interstitial 3d metals in Si, and were 0.43 eV (16%) from measured ones on average, and mostly too low.", "formation_energies": "They are VASP's, all lowered by 0.02 eV, which is our DFT code's difference from it on single points at a charge of 0, each with its own elements. That is because VASP's PAW files here are lighter."}, "values": {"host_band_gap_in_HSE06_eV": 3.03, "stable_charges": [2, 1, 0], "transition_levels": [{"charges": "+2/+1", "above_valence_band_eV": 0.44, "below_conduction_band_eV": 2.59}, {"charges": "+1/0", "above_valence_band_eV": 0.79, "below_conduction_band_eV": 2.24}], "formation_energy_with_fermi_level_at_valence_band_top_eV": {"+3": 1.69, "+2": 1.26, "+1": 1.71, "0": 2.49, "-1": 6.01, "-2": 9.27}, "formation_energy_with_fermi_level_in_mid_gap_eV": 2.49, "growth_for_these_energies": {"favours_the_defect": "most", "chemical_potentials_from_elements_at_0_K_eV": {"Pt": -0.2}, "in_equilibrium_with": ["the phases into which the crystal would decompose, in its place", "solid PtS from the Materials Project", "solid PtZn from the Materials Project", "solid ZnS from the Materials Project"]}, "unpaired_electrons": {"+2": 0, "+1": 1, "0": 0}, "capture_of_a_carrier": {"charge_before": 1, "captures": "electron", "zero_phonon_line_eV": 2.24, "relaxation_energy_eV": 0.29, "mean_phonon_energy_meV": 33, "huang_rhys_factor": 8.7, "classical_barrier_to_nonradiative_capture_eV": 3.28, "emission_peak_if_radiative_eV": 1.95, "emission_width_at_300_K_eV": 0.31}}, "bader_charges": {"method": "Bader's partition of r²SCAN's density in our DFT code, on VASP's structures and spins, in units of e. They are usually much smaller than formal charges.", "by_the_cell's_charge": {"+2": {"guest": 0.07, "nearest_neighbours": [{"element": "Zn", "count": 4, "mean_charge": 0.96, "in_the_perfect_crystal": 0.93}, {"element": "Se", "count": 2, "mean_charge": -0.66, "in_the_perfect_crystal": -0.84}, {"element": "S", "count": 2, "mean_charge": -0.82, "in_the_perfect_crystal": -0.97}]}, "+1": {"guest": -0.13, "nearest_neighbours": [{"element": "Zn", "count": 2, "mean_charge": 0.89, "in_the_perfect_crystal": 0.93}, {"element": "S", "count": 2, "mean_charge": -0.72, "in_the_perfect_crystal": -0.97}]}, "0": {"guest": -0.31, "nearest_neighbours": [{"element": "Zn", "count": 3, "mean_charge": 0.91, "in_the_perfect_crystal": 0.93}, {"element": "S", "count": 2, "mean_charge": -0.84, "in_the_perfect_crystal": -0.97}]}}}, "second_code": {"method": "Our DFT code repeated the stable states in r²SCAN as single points on VASP's structures and spins, with its own PAW files and its own energies of the elements. It then searched each for a lower electronic state, with the spin free and the atoms held. The structures, the band edges, any change in a larger supercell and any hydrogen-like estimate are taken from the first calculation, so those aren't checked.", "levels_above_valence_band": {"(+2/+1)": {"VASP_eV": 0.44, "dft_eV": 0.48, "difference_as_percent_of_the_gap": 1.3}, "(+1/0)": {"VASP_eV": 0.79, "dft_eV": 0.79, "difference_as_percent_of_the_gap": 0.0}}, "formation_energy_from_the_elements_in_mid_gap": {"VASP_eV": 2.31, "dft_eV": 2.3, "difference_as_percent": -0.7}, "search_by_charge": {"+2": "It found no state more than 0.05 eV lower.", "+1": "It found no state more than 0.05 eV lower.", "0": "It found no state more than 0.05 eV lower."}}, "g0w0": {"method": "Our DFT code ran G₀W₀ from r²SCAN, without spin–orbit coupling, on the host's own cell, with a k-mesh of 3×3×3, and on the defect's closed shells, with the supercell's 48 sites and one k-point. A closed shell's quasiparticle gives the level with the atoms held, and our own code corrects that for the cell's size, taking its charge as a point. VASP's energy of the relaxation that follows is added where an electron leaves, and subtracted where one arrives. A level that takes several electrons at once is the mean of its steps. These levels weren't converged in the cell's size or checked against measurements, and a d or f level can depend strongly on the functional from which G₀W₀ starts.", "host's_gap_eV": 3.4, "levels": {"(+2/+1)": {"r²SCAN's_level_as_percent_of_HSE06's_gap": 15, "G₀W₀'s_level_above_its_valence_band_eV": 0.64, "as_percent_of_its_gap": 19, "steps": [{"from_charge": 2, "to_charge": 1, "G₀W₀'s_level_with_the_atoms_held_eV": 1.4, "r²SCAN's_relaxation_energy_eV": 0.72, "change_in_a_larger_supercell_eV": -0.03}]}, "(+1/0)": {"r²SCAN's_level_as_percent_of_HSE06's_gap": 26, "G₀W₀'s_level_above_its_valence_band_eV": 0.95, "as_percent_of_its_gap": 28, "steps": [{"from_charge": 0, "to_charge": 1, "G₀W₀'s_level_with_the_atoms_held_eV": 0.59, "r²SCAN's_relaxation_energy_eV": 0.28, "change_in_a_larger_supercell_eV": 0.07}]}}}}, "HSE06": {"method": {"name": "HSE06 supercell at one k-point, with the atoms relaxed from where r²SCAN left them after a search in PBEsol, and corrected for its size, with r²SCAN's changes of energy in a larger supercell of 96 atoms", "program": "Our DFT code, after the semilocal runs in VASP 6.6.1, with our own scripts for the search, the relaxations and the size correction", "known_error": "As it's run here, against 9 measured levels of interstitials (all in Si or Ge), this method was 0.13 eV off on average, or 12% of the gap (28% at worst), where guessing mid-gap is 26% off. Any that it didn't find in the gap (2) count as at its edge. That missed our pass mark, since it lacked over a fifth of the levels. It gave no value for 1 more. As it's run here, against 33 measured levels of 4d and 5d metals on a site (21 in Si or Ge), this method was 0.12 eV off on average, or 10% of the gap (32% at worst), and mostly too high, where guessing mid-gap is 26% off. Any that it didn't find in the gap (6) count as at its edge. That passed our mark. The tests of the method as it's run here weren't blind: the calculation, and our rules for which values count, were refined after results on those cases had been seen, though nothing was fitted to them."}, "values": {"host_band_gap_eV": 3.03, "stable_charges": [2, 1, 0], "transition_levels": [{"charges": "+2/+1", "above_valence_band_eV": 0.7, "below_conduction_band_eV": 2.33}, {"charges": "+1/0", "above_valence_band_eV": 0.71, "below_conduction_band_eV": 2.32}], "capture_of_a_carrier": {"charge_before": 1, "captures": "electron", "zero_phonon_line_eV": 2.32, "relaxation_energy_eV": 0.34, "mean_phonon_energy_meV": 34, "huang_rhys_factor": 10.1, "classical_barrier_to_nonradiative_capture_eV": 2.85, "emission_peak_if_radiative_eV": 1.98, "emission_width_at_300_K_eV": 0.33}}}, "DD-RSH-CAM": {"method": {"name": "DD-RSH-CAM supercell at one k-point, with the atoms relaxed from where r²SCAN left them after a search in PBEsol, and corrected for its size, with r²SCAN's changes of energy in a larger supercell of 96 atoms", "program": "Our DFT code, after the semilocal runs in VASP 6.6.1, with our own scripts for the search, the relaxations and the size correction", "known_error": "As it's run here, against 9 measured levels of interstitials (all in Si or Ge), this method was 0.23 eV off on average, or 20% of the gap (54% at worst), and mostly too high, where guessing mid-gap is 26% off. Any that it didn't find in the gap (2) count as at its edge. That missed our pass mark, since it lacked over a fifth of the levels. It gave no value for 1 more. As it's run here, against 31 measured levels of 4d and 5d metals on a site (21 in Si or Ge), this method was 0.17 eV off on average, or 13% of the gap (32% at worst), and mostly too high, where guessing mid-gap is 25% off. Any that it didn't find in the gap (6) count as at its edge. That passed our mark. It gave no value for 2 more. The tests of the method as it's run here weren't blind: the calculation, and our rules for which values count, were refined after results on those cases had been seen, though nothing was fitted to them."}, "values": {"host_band_gap_eV": 3.71, "stable_charges": [2, 0], "transition_levels": [{"charges": "+2/0", "above_valence_band_eV": 1.15, "below_conduction_band_eV": 2.56}]}}}, "agreement": "The functionals r²SCAN, HSE06 and DD-RSH-CAM agree that this defect can turn positive (a donor level), but not on its charges: in r²SCAN and HSE06 it is stable at a charge of +2, +1 and 0; in DD-RSH-CAM at +2 and 0. A level counts here however deep it is, and needn't dope the crystal. Of the levels that can be compared, (+2/+1) differs most: r²SCAN and HSE06 put it 15% and 23% of the way up their gaps, and differ by 8% of the gap. These results aren't independent: the hybrids start from r²SCAN's structures and spins, or from each other's, and try no other charge, and r²SCAN takes HSE06's band edges.", "formation_energy_from_the_elements_in_mid_gap": {"about": "The guest comes from its element at 0 K, and any atom that it replaces returns to its own, so no compound limits their chemical potentials. The Fermi level is in the middle of HSE06's gap, and each method has its own lowest charge there. The elements have r²SCAN's structures and magnetic orders in each method, but for weak moments and moves worth under 0.05 eV, and any change that r²SCAN found in a larger supercell is added in each. Unless it's noted otherwise, the r²SCAN and rev-vdW-DF2 values are VASP's, shifted by our DFT code's difference from it on single points in r²SCAN. The HSE06 value comes from the same code and supercells as its levels, with no dispersion forces. The rev-vdW-DF2 value comes from single points in VASP on r²SCAN's structures and spins, at each charge within 0.5 eV of the lowest in r²SCAN. HSE06's and rev-vdW-DF2's formation energies haven't been checked against measurements. HSE06's value rests on elemental Pt, and a hybrid is poorly suited to a metal with partly filled d bands.", "r²SCAN": {"program": "VASP, shifted towards our DFT code", "charge": 0, "energy_eV": 2.3}, "HSE06": {"program": "our DFT code", "charge": 0, "energy_eV": 2.2, "by_charge_with_fermi_level_at_valence_band_top_eV": {"+2": 0.78, "+1": 1.48, "0": 2.2}}, "rev-vdW-DF2": {"program": "VASP, shifted towards our DFT code", "charge": 0, "energy_eV": 2.45}, "agreement": {"on_the_sign": "they agree", "spread_eV": 0.25, "spread_as_percent_of_the_mean_size": 11}}, "explaining_quantities": {"about": "These are for the first supercell, and the charges that came out stable, except those whose energy is only an estimate. Each functional relaxes from the last one's structure, and stops once it's predicted to gain under 8 meV more (16 in r²SCAN, after its first step), so distances may be a few hundredths of an Å off its own minimum, or still the last one's. One k-point can split bonds that should be equal, by as much as 6% for a soft centre in a narrow gap, and so a splitting of that size doesn't show a real distortion. A guest's move off its site may be false too. Orbitals are Kohn–Sham ones at the supercell's one k-point, which misses the band edges, and count from that functional's own valence-band top with no correction for the cell's charge, so they aren't transition levels. The nearest atoms needn't all be bonded.", "host_band_edges_on_r²SCAN's_structure_with_the_mean_potentials_aligned": {"r²SCAN": {"valence_band_top_eV": 0.0, "conduction_band_bottom_eV": 2.4}, "HSE06": {"valence_band_top_eV": -0.42, "conduction_band_bottom_eV": 2.62}}, "host_static_permittivity_in_r²SCAN_principal_values": [8.8, 8.8, 8.8], "r²SCAN": {"moments_and_shares": "within VASP's atomic spheres", "by_charge": {"+2": {"nearest_atoms_Å": {"S": [2.46, 2.47], "Se": [2.59, 2.6], "Zn": [2.62, 2.62, 2.65, 2.67]}, "largest_move_of_a_host_atom_Å": 0.44, "the_cell's_moment_μB": 0, "highest_filled_orbital": {"eV": -0.21, "percent_on_the_guest": 38}, "lowest_empty_orbital": {"eV": 1.05, "percent_on_the_guest": 47}}, "+1": {"nearest_atoms_Å": {"S": [2.24, 2.25], "Zn": [2.39, 2.73, 2.74]}, "largest_move_of_a_host_atom_Å": 0.72, "the_cell's_moment_μB": 1, "moment_on_the_guest_μB": 0.36, "highest_filled_orbital": {"eV": -0.23, "percent_on_the_guest": 30}, "lowest_empty_orbital": {"eV": 0.43, "percent_on_the_guest": 46}}, "0": {"nearest_atoms_Å": {"S": [2.29, 2.29], "Zn": [2.34, 2.72, 2.73]}, "largest_move_of_a_host_atom_Å": 0.73, "the_cell's_moment_μB": 0, "highest_filled_orbital": {"eV": 0.53, "percent_on_the_guest": 49}, "lowest_empty_orbital": {"eV": 3.58, "percent_on_the_guest": 18}}}}, "HSE06": {"moments_and_shares": "Hirshfeld's and Voronoi's, in our DFT code", "by_charge": {"+2": {"nearest_atoms_Å": {"S": [2.44, 2.45], "Se": [2.56, 2.57], "Zn": [2.63, 2.64, 2.67, 2.68]}, "largest_move_of_a_host_atom_Å": 0.43, "the_cell's_moment_μB": 0, "highest_filled_orbital": {"eV": -0.25, "percent_on_the_guest": 24}, "lowest_empty_orbital": {"eV": 1.88, "percent_on_the_guest": 35}}, "+1": {"nearest_atoms_Å": {"S": [2.23, 2.23], "Zn": [2.41, 2.75, 2.77]}, "largest_move_of_a_host_atom_Å": 0.7, "the_cell's_moment_μB": 1, "moment_on_the_guest_μB": 0.41, "highest_filled_orbital": {"eV": -0.22, "percent_on_the_guest": 23}, "lowest_empty_orbital": {"eV": 1.16, "percent_on_the_guest": 37}}, "0": {"nearest_atoms_Å": {"S": [2.28, 2.28], "Zn": [2.35, 2.74, 2.75]}, "largest_move_of_a_host_atom_Å": 0.7, "the_cell's_moment_μB": 0, "highest_filled_orbital": {"eV": 0.51, "percent_on_the_guest": 34}, "lowest_empty_orbital": {"eV": 4.27, "percent_on_the_guest": 10}}}}, "DD-RSH-CAM": {"moments_and_shares": "Hirshfeld's and Voronoi's, in our DFT code", "by_charge": {"+2": {"nearest_atoms_Å": {"S": [2.43, 2.43], "Se": [2.55, 2.56], "Zn": [2.64, 2.65, 2.68, 2.69]}, "largest_move_of_a_host_atom_Å": 0.43, "the_cell's_moment_μB": 0, "highest_filled_orbital": {"eV": -0.27, "percent_on_the_guest": 20}, "lowest_empty_orbital": {"eV": 2.56, "percent_on_the_guest": 35}}, "0": {"nearest_atoms_Å": {"S": [2.27, 2.28], "Zn": [2.34, 2.76, 2.77]}, "largest_move_of_a_host_atom_Å": 0.67, "the_cell's_moment_μB": 0, "highest_filled_orbital": {"eV": 0.48, "percent_on_the_guest": 30}, "lowest_empty_orbital": {"eV": 4.93, "percent_on_the_guest": 10}}}}}, "structure": {"host": {"relaxed_in": "r²SCAN", "relaxed_by": "our DFT code", "cell": {"a": 5.459}, "sites": [["Zn", "4e", 0.2564, 0.2564, 0.2564], ["Se", "1a", 0, 0, 0], ["S", "3c", 0, 0.5, 0.5]], "starting_structure": "an ordered model of a disordered alloy, made by putting other elements into a structure from the Materials Project or the Crystallography Open Database and relaxing it with the learned potential PET-OMat"}, "defect_in_r²SCAN": {"supercell_vectors_Å": [[-5.459, -5.459, 5.459], [-5.459, 5.459, 5.459], [-5.459, 0.0, -10.918]], "the_16_nearest_atoms_from_the_guest_by_charge_Å": {"+2": [["S", 0.1, -0.02, 2.46], ["S", -0.06, -0.01, -2.47], ["Se", 0.01, 2.59, 0.0], ["Se", 0.01, -2.6, 0.0], ["Zn", -1.81, 1.38, 1.29], ["Zn", 1.8, 1.34, -1.35], ["Zn", -1.81, -1.39, -1.35], ["Zn", 1.81, -1.39, 1.38], ["S", 3.11, -0.04, -0.04], ["S", -3.12, -0.04, 0.03], ["Zn", -1.33, -1.31, 3.92], ["Zn", 1.36, -1.31, -3.93], ["Zn", -1.5, 1.3, -3.96], ["Zn", 1.52, 1.3, 3.96], ["Zn", -1.52, 4.06, -1.37], ["Zn", 1.53, 4.06, 1.36]], "+1": [["S", 1.84, -0.14, -1.27], ["S", -1.27, -0.15, 1.85], ["Zn", 0.15, -2.38, 0.17], ["Zn", 0.1, 1.08, -2.5], ["Zn", -2.52, 1.07, 0.13], ["S", -1.18, 2.53, -1.15], ["Zn", 3.11, 1.12, 0.27], ["Zn", 0.25, 1.12, 3.13], ["Se", 1.62, 2.45, 1.64], ["S", -1.26, -3.31, -1.25], ["Zn", 0.21, 3.83, 0.23], ["Zn", -2.46, -1.65, -2.44], ["Se", 1.67, -3.19, 1.7], ["S", -1.15, -0.34, -3.84], ["S", -3.87, -0.33, -1.13], ["Zn", 3.05, -1.76, -2.51]], "0": [["S", -1.37, -0.08, 1.83], ["S", 1.83, -0.07, -1.38], ["Zn", 0.11, -2.33, 0.13], ["Zn", 0.07, 1.09, -2.48], ["Zn", -2.5, 1.1, 0.1], ["S", -1.22, 2.6, -1.2], ["Zn", 3.02, 1.12, 0.2], ["Zn", 0.19, 1.1, 3.06], ["Se", 1.57, 2.48, 1.6], ["S", -1.31, -3.3, -1.28], ["Zn", -2.47, -1.61, -2.45], ["Zn", 0.16, 3.87, 0.19], ["Se", 1.63, -3.18, 1.66], ["S", -1.2, -0.28, -3.88], ["S", -3.9, -0.27, -1.18], ["Zn", 2.97, -1.72, -2.53]]}}}, "notes": {"on all the methods": ["Charges from +4 to −2 were calculated, in a supercell of 48 atoms whose images lie 9.5 Å apart. There, at one mean-value k-point, away from Γ, VASP relaxed 177 defect structures with PBEsol, and then, with r²SCAN, the best at each charge that the defect held. A relaxation stops, often at its first step in the second functional, once it is predicted to gain under 4 meV more in the first or 8 meV in the second (16 after its first step), and that gain is counted. One that runs out of steps may have up to 50 meV left. The size correction (after Kumagai and Oba) uses a static permittivity of 8.8. Of the structures in PBEsol, 120 began from random places, at charges of +3, +2, +1, 0 and −1. An earlier best structure at each such charge was also relaxed further in PBEsol, towards a tolerance of 0.2 meV. Where PBEsol left other forms near the best there, the lowest few were relaxed in r²SCAN too. Last, ten in PBEsol began from the best structure of a nearby charge. That stage, with its finds carried to nearby charges, lowered the first supercell's own state by 0.05 eV at +4, 0.05 eV at +3 and 0.09 eV at +2. Since the first supercell's size can decide between close structures, one more of them, at a charge of 0, was relaxed in r²SCAN in a larger one too. No clearly lower state came of that.", "Only its likeliest places and some random ones were calculated, so a lower one may have been missed.", "A guest that takes a host atom's site, and leaves that atom between the others, can count as this defect too, but the search often misses such forms. The values aren't compared with those of the two as separate defects, which may cost less.", "Only the nearest neighbours are listed, so longer bonds may be left out.", "Every value leaves out spin–orbit coupling, which in r²SCAN narrows the host's gap by 0.05 eV (2%). It is strong in the 5d shell of Pt, so any level or spin that involves that shell is less sure.", "The host was relaxed with its symmetry kept. On a coarser k-mesh that both codes took, VASP's gap with the supercell's PAW files differs from our DFT code's in HSE06 by −0.020 eV (−0.7%), and in DD-RSH-CAM by −0.018 eV (−0.5%).", "DD-RSH-CAM's share of exact exchange comes from the electronic permittivity in r²SCAN, and wasn't made self-consistent. Fitted to the screening in the random-phase approximation on r²SCAN's bands, its inverse range is 1.28 Å⁻¹.", "The search can still miss a lower structure. In 91 settled defects of a random sample, twelve further random starting structures at each charge that they held lowered the least energy at some Fermi level by over 0.1 eV in 11, in r²SCAN's first supercell. The median of those falls was 0.4 eV (17% of the gap), and the largest 1.9 eV. Counting unstable charges too, 27 of 424 states fell by over 0.1 eV. This record's search had one more round than was tested there, and how often that still misses a structure wasn't measured.", "At a charge of +4, +3 and +2, the search's last stage replaced its earlier state, for a gain of under 0.5 eV. That earlier state could still be the lower in a larger supercell or a hybrid.", "To scale any error here, 0.1 eV is 3.3% of this crystal's gap in HSE06. The tests and other runs of ours that the methods' notes cite mostly used earlier builds of the programs."], "on r²SCAN": ["Aligned by the mean electrostatic potential, HSE06's valence-band top lies 0.42 eV below r²SCAN's, and its conduction-band bottom 0.22 eV above r²SCAN's, whose gap is 2.40 eV with the supercell's settings. Unless it is said below, a deep level stays put while those edges move, so its depth changes by that edge's shift.", "With r²SCAN, VASP also relaxed the states that are stable or nearly so in a larger supercell, of 96 atoms whose images lie 13.4 Å apart, and corrected them likewise. That changed their energies by 0.00 eV at +2, −0.03 eV at +1 and +0.05 eV at 0. The results include those changes, while the structures and the relaxation that follows a capture are the first cell's. Any other charge takes the change of the nearest one that was repeated. Counting from the valence-band top, the first cell alone gave (+2/+1) at 0.47 eV; (+1/0) at 0.71 eV.", "No negative state was found to be stable in the gap (though the crossing (0/−1) lies only 0.48 eV inside the conduction band).", "At a charge of +2, it has 2 S at 2.47 Å, 2 Se at 2.59 Å and 4 Zn at 2.62 to 2.67 Å. At a charge of +1, with one unpaired electron and 65% of the atoms' spin on one Pt and one S, it has 2 S at 2.25 Å and 2 Zn at 2.39 to 2.73 Å, and one Zn atom has moved 0.7 Å away from it. At a charge of 0, it has 2 S at 2.29 Å and 3 Zn at 2.34 to 2.73 Å, and one Zn atom has moved 0.7 Å away from it.", "At a charge of −2 it or the atoms near it can rearrange, but the best such structure that was found misses being stable by 0.71 eV where it comes nearest: it has 4 Zn at 2.36 to 2.45 Å and 3 S at 2.55 to 2.65 Å, and one Zn atom has moved 0.9 Å towards it.", "These energies put the crystal 8 meV per atom above its competing phases of other formulas, which is within the functional's error, so it is taken as level with them, which narrows the chemical potentials' range or fixes them. From its element at 0 K, whatever else that would form, it costs 0.20 eV less.", "At a charge of +1 the defect can capture an electron from the conduction-band bottom, which frees 2.24 eV. The atoms then move, by 2.0 amu^½ Å in mass-weighted distance, and give 0.29 eV to phonons, so the emission peaks at 1.95 eV. Of that relaxation, 0.12 eV is the correction for the cell's size, mostly for the ions' polarisation beyond it. The motion and its forces are only those within the cell. By the forces that set off that motion, the phonons' mean energy is 33 meV, and so the Huang–Rhys factor is 8.7. That makes the band 0.23 eV wide at half its height in the cold, and 0.31 eV at 300 K. The two states' parabolas cross 3.3 eV up, which is the classical barrier to capture without light. Any error in HSE06's gap passes into these energies. Stiff modes rule the phonons' mean energy, so the Huang–Rhys factor is a lower bound. This isn't the light of a transition within Pt's own d or f shells, which wasn't calculated. In our tests of an earlier version of this method in GaN, emission peaks were 0.15 to 0.9 eV too low, or 4 to 26% of its gap.", "Where Pt has a partly filled d or f shell, its levels are less sure, since r²SCAN misplaces such a shell.", "With the Fermi level at the valence-band top, the formation energy is 2.44 eV at a charge of +4. By these runs that charge is never stable, and in a larger cell the defect may not keep it.", "The size correction reaches 2.4 eV in the first supercell, so the energy at a charge of +3 is less sure. HSE06 often makes so wide a gap too narrow, by a few tenths of an eV or, in the widest, by over 2 eV, so levels may lie further from one edge or both than is given, and one just inside the true gap may be missed. The edges' error also passes into the formation energies of charged states, and of those with a shallow or localised carrier.", "The chemical potentials rest on energies at 0 K in r²SCAN, by our DFT code, of the elements, the host and any competing phases, each relaxed within its symmetry and searched for lower magnetic states in small cells. Those phases were picked from lists of known and predicted crystals by earlier calculations and learned potentials' estimates, so one may have been missed. Unmeasured cells that seem to be only the host with a little of the guest weren't counted."], "on HSE06": ["Our DFT code then relaxed the perfect cell and eight of the defect's structures in HSE06, on the same lattice. The perfect cell's atoms hardly moved. The valence-band top and the gap of 3.03 eV are HSE06's by our DFT code for the crystal's own cell, whose atoms were relaxed likewise, but on a k-mesh and with its symmetry kept. That hardly changed the gap.", "At each structure's end our DFT code searched for a lower electronic state, with the net spin free. The atoms were held in that search, so it can miss a state that is lower only once they have moved. For the states that count it found none more than 0.03 eV lower.", "With r²SCAN, VASP also relaxed the states that are stable or nearly so in a larger supercell, of 96 atoms whose images lie 13.4 Å apart, and corrected them likewise. That changed their energies by 0.00 eV at +2, −0.03 eV at +1 and +0.05 eV at 0. HSE06 wasn't run in that cell, and its energies at those charges are given the same changes. Any other charge takes the change of the nearest one that was repeated.", "As the Fermi level rises through the gap, the defect's charge goes from +2 to +1, then 0. (+2/+1) lies 0.70 eV above the valence-band top and 2.33 eV below the conduction-band bottom. (+1/0) lies 0.71 eV above the valence-band top and 2.32 eV below the conduction-band bottom. No negative state was found to be stable in the gap.", "Counting from the valence-band top, the study from r²SCAN's energies, in the same gap, has (+2/+1) at 0.44 eV; (+1/0) at 0.79 eV.", "At a charge of +2, it has 2 S at 2.44 Å, 2 Se at 2.57 Å and 4 Zn at 2.63 to 2.68 Å. At a charge of +1, with one unpaired electron and 83% of the atoms' spin on one Pt and two S, it has 2 S at 2.23 Å and 1 Zn at 2.41 Å, and one Zn atom has moved 0.7 Å away from it. At a charge of 0, it has 2 S at 2.28 Å and 3 Zn at 2.35 to 2.75 Å, and one Zn atom has moved 0.7 Å away from it.", "The defect's own relaxation in HSE06 gained 0.05 eV at +4, 0.04 eV at +3, 0.03 eV at +2, 0.01 eV at +1, 0.02 eV at 0, 0.02 eV at −1 and 0.03 eV at −2.", "At a charge of +1 the defect can capture an electron from the conduction-band bottom, which frees 2.32 eV. The atoms then move, by 2.2 amu^½ Å in mass-weighted distance, and give 0.34 eV to phonons, so the emission peaks at 1.98 eV. Of that relaxation, 0.12 eV is the correction for the cell's size, mostly for the ions' polarisation beyond it. The motion and its forces are only those within the cell. By the forces that set off that motion, the phonons' mean energy is 34 meV, and so the Huang–Rhys factor is 10. That makes the band 0.25 eV wide at half its height in the cold, and 0.33 eV at 300 K. The two states' parabolas cross 2.8 eV up, which is the classical barrier to capture without light. Any error in HSE06's gap passes into these energies. Stiff modes rule the phonons' mean energy, so the Huang–Rhys factor is a lower bound. This isn't the light of a transition within Pt's own d or f shells, which wasn't calculated. This hybrid's light, as it's calculated here, wasn't checked against measurement.", "Where Pt has a partly filled d or f shell, its levels are less sure, since its starting structures and spins come from semilocal functionals, and a hybrid too can misplace such a shell.", "The charge +1 is stable by only 0.01 eV, which is within this method's error, so it may not be stable at all. HSE06 often makes so wide a gap too narrow, by a few tenths of an eV or, in the widest, by over 2 eV, so levels may lie further from one edge or both than is given, and one just inside the true gap may be missed."], "on DD-RSH-CAM": ["Our DFT code then relaxed the perfect cell and eight of the defect's structures in DD-RSH-CAM, on the same lattice. The perfect cell's atoms hardly moved. The valence-band top and the gap of 3.71 eV are DD-RSH-CAM's by our DFT code for the crystal's own cell, whose atoms were relaxed likewise, but on a k-mesh and with its symmetry kept. That widened the gap by 0.01 eV. DD-RSH-CAM's share of exact exchange falls from 100% at short range to 18% at long range, which is the inverse of the crystal's electronic permittivity, and is half way between at 0.4 Å.", "At each structure's end our DFT code searched for a lower electronic state, with the net spin free. The atoms were held in that search, so it can miss a state that is lower only once they have moved. For the states that count it found none more than 0.03 eV lower.", "With r²SCAN, VASP also relaxed the states that are stable or nearly so in a larger supercell, of 96 atoms whose images lie 13.4 Å apart, and corrected them likewise. That changed their energies by 0.00 eV at +2, −0.03 eV at +1 and +0.05 eV at 0. DD-RSH-CAM wasn't run in that cell, and its energies at those charges are given the same changes. Any other charge takes the change of the nearest one that was repeated.", "As the Fermi level rises through the gap, the defect's charge goes from +2 to 0. (+2/0) lies 1.15 eV above the valence-band top and 2.56 eV below the conduction-band bottom. It takes more than one electron at once (negative U), and there the charge +1 lies 0.11 eV higher. No negative state was found to be stable in the gap (though the crossing (0/−1) lies only 0.46 eV inside the conduction band).", "Counting from the valence-band top, the study from r²SCAN's energies, in HSE06's gap of 3.0 eV, has (+2/+1) at 0.44 eV; (+1/0) at 0.79 eV. That puts (+2/+1) 2.59 eV and (+1/0) 2.24 eV below HSE06's conduction-band bottom.", "At a charge of +2, it has 2 S at 2.43 Å, 2 Se at 2.55 Å and 4 Zn at 2.64 to 2.69 Å. At a charge of 0, it has 2 S at 2.28 Å and 3 Zn at 2.34 to 2.77 Å.", "At a charge of −2 it can rearrange, but the best such structure that was found misses being stable by 0.58 eV where it comes nearest: it has 4 Zn at 2.37 to 2.47 Å and 3 S at 2.50 to 2.60 Å, and one Zn atom has moved 0.9 Å towards it.", "The defect's own relaxation in DD-RSH-CAM gained 0.12 eV at +4, 0.09 eV at +3, 0.06 eV at +2, 0.04 eV at +1, 0.04 eV at 0, 0.04 eV at −1 and 0.05 eV at −2.", "The following capture's numbers are only for information, and aren't settled, since one of its two states isn't counted as stable. At a charge of +2 the defect can capture an electron from the conduction-band bottom, which frees 2.44 eV. The atoms then rearrange, by 32.8 amu^½ Å in mass-weighted distance, and give 0.32 eV to phonons, so the emission peaks at 2.13 eV. Of that relaxation, 0.11 eV is the correction for the cell's size, mostly for the ions' polarisation beyond it. The motion and its forces are only those within the cell. An atom moves by 1.5 Å or more, even to the nearest copy of the final structure. Any error in DD-RSH-CAM's gap passes into these energies. So this capture's relaxation probably includes a step from one well to another, which one pair of parabolas doesn't describe, and no phonon energy, Huang–Rhys factor, barrier or width is given. This capture is at the level (+2/+1), 1.26 eV above the valence-band top and 2.44 eV below the conduction-band bottom. That isn't among the levels above, since the state at a charge of +1 misses being stable by 0.11 eV where it comes nearest. In that state, with one unpaired electron and 86% of the atoms' spin on one Pt and two S, it has 2 S at 2.23 Å and 1 Zn at 2.41 Å.", "Where Pt has a partly filled d or f shell, its levels are less sure, since its starting structures and spins come from semilocal functionals, and a hybrid too can misplace such a shell."]}, "run_times": ["HSE06 single point, with a search for lower states, in our DFT code, 2 runs (48 to 49 atoms): 74 to 123 s each on 8 vCPUs (AMD EPYC).", "HSE06 relaxation, with a search for lower states, in our DFT code, 9 runs (48 to 49 atoms): 52 to 601 s each on 8 vCPUs (AMD EPYC, Intel Xeon).", "HSE06 band edges of the host in our DFT code, 2 runs (8 atoms): 10 s each on 16 vCPUs (Intel Xeon).", "HSE06 relaxation of the host's own cell in our DFT code (8 atoms): 12 s on 8 vCPUs (AMD EPYC).", "DD-RSH-CAM single point, with a search for lower states, in our DFT code, 2 runs (48 to 49 atoms): 242 to 678 s each on 8 vCPUs (AMD EPYC, Intel Xeon).", "DD-RSH-CAM relaxation, with a search for lower states, in our DFT code, 10 runs (48 to 49 atoms): 73 to 439 s each on 8 vCPUs (AMD EPYC, Intel Xeon).", "DD-RSH-CAM band edges of the host in our DFT code, 2 runs (8 atoms): 15 to 16 s each on 16 vCPUs (AMD EPYC, Intel Xeon).", "DD-RSH-CAM relaxation of the host's own cell in our DFT code (8 atoms): 11 s on 8 vCPUs (AMD EPYC).", "HSE06 single point of a reference in our DFT code (1 atoms): 9 s on 8 vCPUs (AMD EPYC).", "r²SCAN single point, with a search for lower states, in our DFT code, 4 runs (48 to 49 atoms): 34 to 103 s each on 8 vCPUs (AMD EPYC, Intel Xeon).", "r²SCAN single point of a reference in our DFT code (1 atoms): 3 s on 8 vCPUs (AMD EPYC).", "G₀W₀ of the host in our DFT code (8 atoms): 11 s on 16 vCPUs (AMD EPYC).", "G₀W₀ of a doped supercell in our DFT code, 2 runs (49 atoms): 53 to 122 s each on 16 vCPUs (AMD EPYC)."]}